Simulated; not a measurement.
{"material": "amorphous Y₀.₈Zn₀.₂O₁.₄ on GaN", "family": "amorphous insulators on GaN and silicon carbide", "design": {"channel": "GaN", "host": "Y", "guest": "Zn", "share": 0.2, "nitrogen": 0}, "what": "one periodic stack of amorphous Y₀.₈Zn₀.₂O₁.₄ and GaN(0001), with two interfaces", "formula": "Ga120Y36Zn9H18N120O72", "method": "Quenched from the melt with the learned potential PET-MAD, and partly relaxed in r²SCAN with the channel's inner planes held. The barriers use this stack's line-up, HSE06 edges for the channel, and dielectric-dependent PBE0 edges for the vibrating glass. The channel is two mirrored halves, whose backs are capped with hydrogen and face each other across a gap.", "check_against_measurements": {"summary": "Barriers for holes were compared with 18 photoemission values from three groups, mostly of simple oxides on GaN. A change of insulator within one group's values was 0.63 eV off, against 1.03 eV for predicting no change, but among the metal oxides alone it was hardly better than predicting no change. Barriers for electrons failed the same check (1.6 eV off, no better than no change), and oxynitrides, the interface's own dipole and the other properties are unchecked.", "properties": {"barrier for holes": {"bar": "missed, with an error in a change of 0.63 eV, where 0.5 was allowed and predicting no change gives 1.03", "least_change_taken_as_resolved": "0.65 eV"}}, "failed": {"barrier for electrons": "an error in a change of 1.63 eV, against a bar of 0.50 and 1.60 for predicting no change"}}, "known_limit": "Against 12 measured cases on GaN and SiC, ten of this method's conduction edges were within about 0.8 eV, as often high as low. MgO's was about 3 eV too low, and that of an oxide of Al and Ti 1.5 eV too high. So a change in the barrier for electrons between insulators was no better than predicting none.", "caveats": ["By our own rule, a cell is partly crystallised if its cations' strongest Bragg peak is over half a perfect crystal's. Glassy ones have 0.15 to 0.4 of it, and some lie between.", "The hybrid's gaps of these glasses can miss those of real films by about 2 eV either way. Silica's is 9.9 eV against a measured 8.9 (Afanas'ev and Stesmans, 2000), and MgO's barriers on GaN are 2.3 eV for holes and 0.1 for electrons, against a measured 1.2 and 2.8 (Supardan and colleagues, 2019)."], "quench_ps": 13.8, "partly_crystallised": false, "strongest_bragg_peak_of_the_cations": 0.29, "barriers_ev": {"electrons": 1.636, "holes": 0.54}, "r2scan_gap_at_one_k_point_ev": 1.485, "largest_force_left_ev_angstrom": 0.096, "structure_from_learned_potential": {"lattice_angstrom": [[9.567, 5.524, 0.0], [-9.567, 5.524, 0.0], [0.0, 0.0, 47.882]], "sites_fractional": [["Ga", 0.9999, 0.5058, 0.5859], ["Ga", 0.1756, 0.8422, 0.5844], ["Ga", 0.0004, 0.0006, 0.579], ["Ga", 0.1763, 0.3288, 0.5846], ["Ga", 0.323, 0.6589, 0.5858], ["Ga", 0.3415, 0.1669, 0.5866], ["Ga", 0.5041, 0.5053, 0.5883], ["Ga", 0.6585, 0.8273, 0.5896], ["Ga", 0.5026, 0.9983, 0.5863], ["Ga", 0.6652, 0.3337, 0.5776], ["Ga", 0.8366, 0.6739, 0.5868], ["Ga", 0.8361, 0.1734, 0.5895], ["N", 0.1632, 0.6691, 0.5716], ["N", 0.3424, 0.0051, 0.5712], ["N", 0.172, 0.1617, 0.5712], ["N", 0.3375, 0.499, 0.5721], ["N", 0.4957, 0.827, 0.5732], ["N", 0.5012, 0.3396, 0.5719], ["N", 0.6692, 0.67, 0.5735], ["N", 0.83, 0.001, 0.5754], ["N", 0.6717, 0.1687, 0.5723], ["N", 0.8327, 0.5041, 0.5724], ["N", 0.003, 0.8352, 0.5716], ["N", 0.0057, 0.3367, 0.5744], ["Ga", 0.1669, 0.667, 0.5314], ["Ga", 0.3349, 0.0009, 0.5313], ["Ga", 0.1688, 0.1673, 0.5305], ["Ga", 0.3347, 0.5006, 0.5318], ["Ga", 0.4992, 0.8318, 0.5324], ["Ga", 0.4979, 0.3346, 0.5309], ["Ga", 0.6664, 0.667, 0.5326], ["Ga", 0.8302, 0.9996, 0.5322], ["Ga", 0.667, 0.1647, 0.5311], ["Ga", 0.8352, 0.5025, 0.5309], ["Ga", 0.0005, 0.832, 0.5308], ["Ga", 0.0006, 0.3337, 0.5327], ["N", 0.0, 0.5, 0.5184], ["N", 0.1667, 0.8333, 0.5184], ["N", 0.0, 0.0, 0.5184], ["N", 0.1667, 0.3333, 0.5184], ["N", 0.3333, 0.6667, 0.5184], ["N", 0.3333, 0.1667, 0.5184], ["N", 0.5, 0.5, 0.5184], ["N", 0.6667, 0.8333, 0.5184], ["N", 0.5, 0.0, 0.5184], ["N", 0.6667, 0.3333, 0.5184], ["N", 0.8333, 0.6667, 0.5184], ["N", 0.8333, 0.1667, 0.5184], ["Ga", 0.0, 0.5, 0.4775], ["Ga", 0.1667, 0.8333, 0.4775], ["Ga", 0.0, 0.0, 0.4775], ["Ga", 0.1667, 0.3333, 0.4775], ["Ga", 0.3333, 0.6667, 0.4775], ["Ga", 0.3333, 0.1667, 0.4775], ["Ga", 0.5, 0.5, 0.4775], ["Ga", 0.6667, 0.8333, 0.4775], ["Ga", 0.5, 0.0, 0.4775], ["Ga", 0.6667, 0.3333, 0.4775], ["Ga", 0.8333, 0.6667, 0.4775], ["Ga", 0.8333, 0.1667, 0.4775], ["N", 0.1667, 0.6667, 0.4641], ["N", 0.3333, 1.0, 0.4641], ["N", 0.1667, 0.1667, 0.4641], ["N", 0.3333, 0.5, 0.4641], ["N", 0.5, 0.8333, 0.4641], ["N", 0.5, 0.3333, 0.4641], ["N", 0.6667, 0.6667, 0.4641], ["N", 0.8333, 1.0, 0.4641], ["N", 0.6667, 0.1667, 0.4641], ["N", 0.8333, 0.5, 0.4641], ["N", 0.0, 0.8333, 0.4641], ["N", 1.0, 0.3333, 0.4641], ["Ga", 0.1667, 0.6667, 0.4233], ["Ga", 0.3333, 1.0, 0.4233], ["Ga", 0.1667, 0.1667, 0.4233], ["Ga", 0.3333, 0.5, 0.4233], ["Ga", 0.5, 0.8333, 0.4233], ["Ga", 0.5, 0.3333, 0.4233], ["Ga", 0.6667, 0.6667, 0.4233], ["Ga", 0.8333, 1.0, 0.4233], ["Ga", 0.6667, 0.1667, 0.4233], ["Ga", 0.8333, 0.5, 0.4233], ["Ga", 0.0, 0.8333, 0.4233], ["Ga", 1.0, 0.3333, 0.4233], ["N", 0.0, 0.5, 0.4099], ["N", 0.1667, 0.8333, 0.4099], ["N", 0.0, 0.0, 0.4099], ["N", 0.1667, 0.3333, 0.4099], ["N", 0.3333, 0.6667, 0.4099], ["N", 0.3333, 0.1667, 0.4099], ["N", 0.5, 0.5, 0.4099], ["N", 0.6667, 0.8333, 0.4099], ["N", 0.5, 0.0, 0.4099], ["N", 0.6667, 0.3333, 0.4099], ["N", 0.8333, 0.6667, 0.4099], ["N", 0.8333, 0.1667, 0.4099], ["Ga", 0.0, 0.5, 0.369], ["Ga", 0.1667, 0.8333, 0.369], ["Ga", 0.0, 0.0, 0.369], ["Ga", 0.1667, 0.3333, 0.369], ["Ga", 0.3333, 0.6667, 0.369], ["Ga", 0.3333, 0.1667, 0.369], ["Ga", 0.5, 0.5, 0.369], ["Ga", 0.6667, 0.8333, 0.369], ["Ga", 0.5, 0.0, 0.369], ["Ga", 0.6667, 0.3333, 0.369], ["Ga", 0.8333, 0.6667, 0.369], ["Ga", 0.8333, 0.1667, 0.369], ["N", 0.1667, 0.6667, 0.3556], ["N", 0.3333, 1.0, 0.3556], ["N", 0.1667, 0.1667, 0.3556], ["N", 0.3333, 0.5, 0.3556], ["N", 0.5, 0.8333, 0.3556], ["N", 0.5, 0.3333, 0.3556], ["N", 0.6667, 0.6667, 0.3556], ["N", 0.8333, 1.0, 0.3556], ["N", 0.6667, 0.1667, 0.3556], ["N", 0.8333, 0.5, 0.3556], ["N", 0.0, 0.8333, 0.3556], ["N", 1.0, 0.3333, 0.3556], ["H", 0.3333, 1.0, 0.3343], ["H", 0.1667, 0.1667, 0.3343], ["H", 0.3333, 0.5, 0.3343], ["H", 0.5, 0.8333, 0.3343], ["H", 0.6667, 0.6667, 0.3343], ["H", 0.6667, 0.1667, 0.3343], ["H", 0.8333, 0.5, 0.3343], ["H", 0.0, 0.8333, 0.3343], ["H", 1.0, 0.3333, 0.3343], ["Ga", 0.0085, 0.5102, 0.9991], ["Ga", 0.1653, 0.8384, 0.9991], ["Ga", 0.9984, 0.0019, 0.0012], ["Ga", 0.1691, 0.3374, 0.998], ["Ga", 0.3334, 0.6693, 0.0007], ["Ga", 0.3394, 0.1766, 0.9978], ["Ga", 0.5027, 0.5087, 0.9998], ["Ga", 0.6661, 0.8385, 0.9986], ["Ga", 0.4987, 0.0022, 0.0084], ["Ga", 0.6729, 0.3363, 0.9997], ["Ga", 0.8317, 0.6646, 0.9981], ["Ga", 0.8353, 0.1717, 0.9977], ["N", 0.1706, 0.6762, 0.0139], ["N", 0.3331, 0.0065, 0.0133], ["N", 0.1697, 0.1702, 0.0125], ["N", 0.333, 0.5019, 0.0136], ["N", 0.5011, 0.836, 0.0142], ["N", 0.5056, 0.3396, 0.0125], ["N", 0.669, 0.674, 0.0131], ["N", 0.8323, 0.0056, 0.013], ["N", 0.6691, 0.1681, 0.0136], ["N", 0.8373, 0.5023, 0.0131], ["N", 0.998, 0.8335, 0.0131], ["N", 0.0012, 0.3372, 0.0121], ["Ga", 0.1668, 0.6677, 0.0541], ["Ga", 0.3306, 0.0007, 0.0548], ["Ga", 0.1674, 0.1678, 0.0535], ["Ga", 0.333, 0.4993, 0.054], ["Ga", 0.5005, 0.8314, 0.0552], ["Ga", 0.5007, 0.3342, 0.0535], ["Ga", 0.6675, 0.6676, 0.0536], ["Ga", 0.8329, 0.0009, 0.0537], ["Ga", 0.6698, 0.1692, 0.055], ["Ga", 0.8345, 0.5011, 0.0537], ["Ga", 0.999, 0.8325, 0.0538], ["Ga", 0.0006, 0.334, 0.0532], ["N", 0.0, 0.5, 0.0676], ["N", 0.1667, 0.8333, 0.0676], ["N", 0.0, 0.0, 0.0676], ["N", 0.1667, 0.3333, 0.0676], ["N", 0.3333, 0.6667, 0.0676], ["N", 0.3333, 0.1667, 0.0676], ["N", 0.5, 0.5, 0.0676], ["N", 0.6667, 0.8333, 0.0676], ["N", 0.5, 0.0, 0.0676], ["N", 0.6667, 0.3333, 0.0676], ["N", 0.8333, 0.6667, 0.0676], ["N", 0.8333, 0.1667, 0.0676], ["Ga", 0.0, 0.5, 0.1085], ["Ga", 0.1667, 0.8333, 0.1085], ["Ga", 0.0, 0.0, 0.1085], ["Ga", 0.1667, 0.3333, 0.1085], ["Ga", 0.3333, 0.6667, 0.1085], ["Ga", 0.3333, 0.1667, 0.1085], ["Ga", 0.5, 0.5, 0.1085], ["Ga", 0.6667, 0.8333, 0.1085], ["Ga", 0.5, 0.0, 0.1085], ["Ga", 0.6667, 0.3333, 0.1085], ["Ga", 0.8333, 0.6667, 0.1085], ["Ga", 0.8333, 0.1667, 0.1085], ["N", 0.1667, 0.6667, 0.1219], ["N", 0.3333, 1.0, 0.1219], ["N", 0.1667, 0.1667, 0.1219], ["N", 0.3333, 0.5, 0.1219], ["N", 0.5, 0.8333, 0.1219], ["N", 0.5, 0.3333, 0.1219], ["N", 0.6667, 0.6667, 0.1219], ["N", 0.8333, 1.0, 0.1219], ["N", 0.6667, 0.1667, 0.1219], ["N", 0.8333, 0.5, 0.1219], ["N", 0.0, 0.8333, 0.1219], ["N", 1.0, 0.3333, 0.1219], ["Ga", 0.1667, 0.6667, 0.1627], ["Ga", 0.3333, 1.0, 0.1627], ["Ga", 0.1667, 0.1667, 0.1627], ["Ga", 0.3333, 0.5, 0.1627], ["Ga", 0.5, 0.8333, 0.1627], ["Ga", 0.5, 0.3333, 0.1627], ["Ga", 0.6667, 0.6667, 0.1627], ["Ga", 0.8333, 1.0, 0.1627], ["Ga", 0.6667, 0.1667, 0.1627], ["Ga", 0.8333, 0.5, 0.1627], ["Ga", 0.0, 0.8333, 0.1627], ["Ga", 1.0, 0.3333, 0.1627], ["N", 0.0, 0.5, 0.1761], ["N", 0.1667, 0.8333, 0.1761], ["N", 0.0, 0.0, 0.1761], ["N", 0.1667, 0.3333, 0.1761], ["N", 0.3333, 0.6667, 0.1761], ["N", 0.3333, 0.1667, 0.1761], ["N", 0.5, 0.5, 0.1761], ["N", 0.6667, 0.8333, 0.1761], ["N", 0.5, 0.0, 0.1761], ["N", 0.6667, 0.3333, 0.1761], ["N", 0.8333, 0.6667, 0.1761], ["N", 0.8333, 0.1667, 0.1761], ["Ga", 0.0, 0.5, 0.217], ["Ga", 0.1667, 0.8333, 0.217], ["Ga", 0.0, 0.0, 0.217], ["Ga", 0.1667, 0.3333, 0.217], ["Ga", 0.3333, 0.6667, 0.217], ["Ga", 0.3333, 0.1667, 0.217], ["Ga", 0.5, 0.5, 0.217], ["Ga", 0.6667, 0.8333, 0.217], ["Ga", 0.5, 0.0, 0.217], ["Ga", 0.6667, 0.3333, 0.217], ["Ga", 0.8333, 0.6667, 0.217], ["Ga", 0.8333, 0.1667, 0.217], ["N", 0.1667, 0.6667, 0.2303], ["N", 0.3333, 1.0, 0.2303], ["N", 0.1667, 0.1667, 0.2303], ["N", 0.3333, 0.5, 0.2303], ["N", 0.5, 0.8333, 0.2303], ["N", 0.5, 0.3333, 0.2303], ["N", 0.6667, 0.6667, 0.2303], ["N", 0.8333, 1.0, 0.2303], ["N", 0.6667, 0.1667, 0.2303], ["N", 0.8333, 0.5, 0.2303], ["N", 0.0, 0.8333, 0.2303], ["N", 1.0, 0.3333, 0.2303], ["H", 0.3333, 1.0, 0.2516], ["H", 0.1667, 0.1667, 0.2516], ["H", 0.3333, 0.5, 0.2516], ["H", 0.5, 0.8333, 0.2516], ["H", 0.6667, 0.6667, 0.2516], ["H", 0.6667, 0.1667, 0.2516], ["H", 0.8333, 0.5, 0.2516], ["H", 0.0, 0.8333, 0.2516], ["H", 1.0, 0.3333, 0.2516], ["O", 0.8585, 0.3465, 0.7318], ["O", 0.3803, 0.1686, 0.8487], ["Y", 0.0818, 0.3908, 0.6402], ["O", 0.2792, 0.329, 0.8054], ["Y", 0.537, 0.6395, 0.8753], ["O", 0.8008, 0.8935, 0.6757], ["O", 0.0432, 0.423, 0.8407], ["Y", 0.8223, 0.2539, 0.7759], ["O", 0.7105, 0.0259, 0.7209], ["O", 0.0751, 0.0478, 0.8494], ["Y", 0.8709, 0.956, 0.873], ["O", 0.713, 0.7874, 0.7485], ["O", 0.7901, 0.7391, 0.8937], ["O", 0.7625, 0.0401, 0.7892], ["Y", 0.5933, 0.9056, 0.761], ["O", 0.5391, 0.5139, 0.8404], ["O", 0.1254, 0.5975, 0.7242], ["Zn", 0.3454, 0.7699, 0.8245], ["O", 0.0355, 0.5425, 0.9614], ["Y", 0.9068, 0.5662, 0.7264], ["Y", 0.2442, 0.0663, 0.7158], ["O", 0.976, 0.3195, 0.9034], ["O", 0.3432, 0.6787, 0.9631], ["Zn", 0.0683, 0.8663, 0.7642], ["Y", 0.3165, 0.7916, 0.7073], ["O", 0.2092, 0.6273, 0.7966], ["Y", 0.5547, 0.326, 0.7717], ["O", 0.8108, 0.6483, 0.9603], ["O", 0.5988, 0.1545, 0.7628], ["Y", 0.4226, 0.649, 0.6529], ["O", 0.0827, 0.0475, 0.9118], ["O", 0.6801, 0.3164, 0.9617], ["O", 0.9493, 0.3593, 0.6761], ["O", 0.6897, 0.5075, 0.741], ["Y", 0.6779, 0.9966, 0.6553], ["O", 0.4981, 0.5143, 0.9615], ["O", 0.1766, 0.8656, 0.9607], ["Y", 0.0408, 0.7095, 0.6485], ["O", 0.6236, 0.1331, 0.8894], ["O", 0.4593, 0.8417, 0.6716], ["Y", 0.7521, 0.6585, 0.7769], ["O", 0.3779, 0.2565, 0.7426], ["O", 0.4532, 0.324, 0.8991], ["O", 0.505, 0.7976, 0.8007], ["Y", 0.6354, 0.0078, 0.9315], ["O", 0.9588, 0.6734, 0.7701], ["Y", 0.1801, 0.5025, 0.8793], ["O", 0.1957, 0.8683, 0.6217], ["O", 0.6737, 0.8286, 0.8517], ["Y", 0.4043, 0.5664, 0.8094], ["O", 0.842, 0.1973, 0.6277], ["Y", 0.2466, 0.1808, 0.8838], ["Zn", 0.4479, 0.9611, 0.8786], ["Y", 0.9, 0.6219, 0.8798], ["O", 0.8294, 0.1819, 0.9582], ["O", 0.0711, 0.6162, 0.9009], ["O", 0.1829, 0.2871, 0.6217], ["Y", 0.8746, 0.4033, 0.9348], ["O", 0.3625, 0.6363, 0.8503], ["O", 0.1715, 0.3421, 0.9593], ["Y", 0.6027, 0.3022, 0.8726], ["O", 0.4189, 0.8845, 0.9148], ["O", 0.3432, 0.91, 0.8456], ["O", 0.6222, 0.1672, 0.671], ["Y", 0.1853, 0.9588, 0.8286], ["O", 0.2213, 0.3337, 0.863], ["O", 0.5297, 0.004, 0.6232], ["O", 0.0304, 0.2855, 0.7833], ["O", 0.3999, 0.0, 0.721], ["Y", 0.2207, 0.7283, 0.9362], ["O", 0.2377, 0.4446, 0.6729], ["Y", 0.3516, 0.3263, 0.6521], ["O", 0.5297, 0.5264, 0.7783], ["Zn", 0.1737, 0.029, 0.9472], ["O", 0.6356, 0.8068, 0.6281], ["O", 0.3509, 0.1838, 0.9591], ["O", 0.8646, 0.7048, 0.6242], ["Zn", 0.8676, 0.286, 0.8675], ["O", 0.8136, 0.4296, 0.854], ["Y", 0.3734, 0.0146, 0.6515], ["O", 0.0268, 0.8794, 0.7258], ["Y", 0.7236, 0.6858, 0.6588], ["O", 0.8021, 0.9964, 0.9126], ["Y", 0.5478, 0.3768, 0.94], ["O", 0.9896, 0.0001, 0.9626], ["O", 0.9699, 0.5045, 0.6244], ["Y", 0.9814, 0.5513, 0.8148], ["O", 0.8527, 0.1226, 0.8486], ["Y", 0.0607, 0.2424, 0.828], ["O", 0.6643, 0.8605, 0.9603], ["O", 0.0664, 0.1634, 0.7226], ["Y", 0.0015, 0.1786, 0.9345], ["Y", 0.8698, 0.9541, 0.7183], ["O", 0.2622, 0.5994, 0.6219], ["O", 0.0111, 0.7338, 0.8379], ["Y", 0.1877, 0.2422, 0.7646], ["Y", 0.7878, 0.3618, 0.655], ["O", 0.5298, 0.5742, 0.6841], ["Zn", 0.6905, 0.9502, 0.8232], ["O", 0.774, 0.4147, 0.7923], ["O", 0.8431, 0.5708, 0.6769], ["Zn", 0.3837, 0.333, 0.8371], ["O", 0.7388, 0.446, 0.9076], ["O", 0.3601, 0.5643, 0.9066], ["O", 0.4252, 0.7227, 0.7379], ["O", 0.5104, 0.514, 0.627], ["Y", 0.4935, 0.5595, 0.7312], ["Y", 0.8157, 0.818, 0.9389], ["Zn", 0.3385, 0.5165, 0.9454], ["O", 0.1935, 0.8441, 0.6784], ["O", 0.3258, 0.1584, 0.6773], ["O", 0.1671, 0.0246, 0.7852], ["Y", 0.6285, 0.1603, 0.7175], ["Y", 0.0782, 0.3733, 0.7125], ["O", 0.3891, 0.188, 0.6231], ["Zn", 0.2378, 0.5994, 0.7585], ["O", 0.2633, 0.4462, 0.7426]]}, "structure_after_r2scan": {"lattice_angstrom": [[9.567, 5.524, 0.0], [-9.567, 5.524, 0.0], [0.0, 0.0, 47.882]], "sites_fractional": [["Ga", 0.9978, 0.5007, 0.5862], ["Ga", 0.1727, 0.8396, 0.5852], ["Ga", 0.9999, 0.9978, 0.5799], ["Ga", 0.1763, 0.3257, 0.5852], ["Ga", 0.3212, 0.6555, 0.5868], ["Ga", 0.3419, 0.1638, 0.5877], ["Ga", 0.503, 0.5015, 0.5884], ["Ga", 0.6559, 0.8217, 0.5894], ["Ga", 0.4999, 0.9934, 0.5868], ["Ga", 0.6633, 0.3306, 0.5782], ["Ga", 0.8344, 0.6702, 0.587], ["Ga", 0.8346, 0.1688, 0.5893], ["N", 0.1616, 0.6661, 0.5723], ["N", 0.3405, 0.0015, 0.5716], ["N", 0.1719, 0.1588, 0.5716], ["N", 0.3362, 0.4966, 0.5725], ["N", 0.4937, 0.823, 0.5732], ["N", 0.4993, 0.3358, 0.5719], ["N", 0.6677, 0.666, 0.5732], ["N", 0.8287, 0.9968, 0.5752], ["N", 0.6692, 0.165, 0.5727], ["N", 0.8316, 0.5006, 0.5724], ["N", 0.0006, 0.8321, 0.5717], ["N", 0.005, 0.3328, 0.5744], ["Ga", 0.1668, 0.6669, 0.5319], ["Ga", 0.3347, 0.0007, 0.5318], ["Ga", 0.1689, 0.1669, 0.531], ["Ga", 0.3346, 0.5005, 0.5322], ["Ga", 0.4987, 0.8312, 0.5327], ["Ga", 0.4976, 0.3343, 0.5312], ["Ga", 0.6662, 0.6665, 0.5327], ["Ga", 0.8302, 0.999, 0.5324], ["Ga", 0.6666, 0.1641, 0.5314], ["Ga", 0.835, 0.5022, 0.5312], ["Ga", 0.0003, 0.8319, 0.5311], ["Ga", 0.0008, 0.3334, 0.5329], ["N", 0.0, 0.5, 0.5184], ["N", 0.1667, 0.8333, 0.5184], ["N", 0.0, 0.0, 0.5184], ["N", 0.1667, 0.3333, 0.5184], ["N", 0.3333, 0.6667, 0.5184], ["N", 0.3333, 0.1667, 0.5184], ["N", 0.5, 0.5, 0.5184], ["N", 0.6667, 0.8333, 0.5184], ["N", 0.5, 0.0, 0.5184], ["N", 0.6667, 0.3333, 0.5184], ["N", 0.8333, 0.6667, 0.5184], ["N", 0.8333, 0.1667, 0.5184], ["Ga", 0.0, 0.5, 0.4775], ["Ga", 0.1667, 0.8333, 0.4775], ["Ga", 0.0, 0.0, 0.4775], ["Ga", 0.1667, 0.3333, 0.4775], ["Ga", 0.3333, 0.6667, 0.4775], ["Ga", 0.3333, 0.1667, 0.4775], ["Ga", 0.5, 0.5, 0.4775], ["Ga", 0.6667, 0.8333, 0.4775], ["Ga", 0.5, 0.0, 0.4775], ["Ga", 0.6667, 0.3333, 0.4775], ["Ga", 0.8333, 0.6667, 0.4775], ["Ga", 0.8333, 0.1667, 0.4775], ["N", 0.1667, 0.6667, 0.4641], ["N", 0.3333, 1.0, 0.4641], ["N", 0.1667, 0.1667, 0.4641], ["N", 0.3333, 0.5, 0.4641], ["N", 0.5, 0.8333, 0.4641], ["N", 0.5, 0.3333, 0.4641], ["N", 0.6667, 0.6667, 0.4641], ["N", 0.8333, 1.0, 0.4641], ["N", 0.6667, 0.1667, 0.4641], ["N", 0.8333, 0.5, 0.4641], ["N", 0.0, 0.8333, 0.4641], ["N", 1.0, 0.3333, 0.4641], ["Ga", 0.1667, 0.6667, 0.4233], ["Ga", 0.3333, 1.0, 0.4233], ["Ga", 0.1667, 0.1667, 0.4233], ["Ga", 0.3333, 0.5, 0.4233], ["Ga", 0.5, 0.8333, 0.4233], ["Ga", 0.5, 0.3333, 0.4233], ["Ga", 0.6667, 0.6667, 0.4233], ["Ga", 0.8333, 1.0, 0.4233], ["Ga", 0.6667, 0.1667, 0.4233], ["Ga", 0.8333, 0.5, 0.4233], ["Ga", 0.0, 0.8333, 0.4233], ["Ga", 1.0, 0.3333, 0.4233], ["N", 0.0, 0.5, 0.4099], ["N", 0.1667, 0.8333, 0.4099], ["N", 0.0, 0.0, 0.4099], ["N", 0.1667, 0.3333, 0.4099], ["N", 0.3333, 0.6667, 0.4099], ["N", 0.3333, 0.1667, 0.4099], ["N", 0.5, 0.5, 0.4099], ["N", 0.6667, 0.8333, 0.4099], ["N", 0.5, 0.0, 0.4099], ["N", 0.6667, 0.3333, 0.4099], ["N", 0.8333, 0.6667, 0.4099], ["N", 0.8333, 0.1667, 0.4099], ["Ga", 0.0, 0.5, 0.369], ["Ga", 0.1667, 0.8333, 0.369], ["Ga", 0.0, 0.0, 0.369], ["Ga", 0.1667, 0.3333, 0.369], ["Ga", 0.3333, 0.6667, 0.369], ["Ga", 0.3333, 0.1667, 0.369], ["Ga", 0.5, 0.5, 0.369], ["Ga", 0.6667, 0.8333, 0.369], ["Ga", 0.5, 0.0, 0.369], ["Ga", 0.6667, 0.3333, 0.369], ["Ga", 0.8333, 0.6667, 0.369], ["Ga", 0.8333, 0.1667, 0.369], ["N", 0.1667, 0.6667, 0.3556], ["N", 0.3333, 1.0, 0.3556], ["N", 0.1667, 0.1667, 0.3556], ["N", 0.3333, 0.5, 0.3556], ["N", 0.5, 0.8333, 0.3556], ["N", 0.5, 0.3333, 0.3556], ["N", 0.6667, 0.6667, 0.3556], ["N", 0.8333, 1.0, 0.3556], ["N", 0.6667, 0.1667, 0.3556], ["N", 0.8333, 0.5, 0.3556], ["N", 0.0, 0.8333, 0.3556], ["N", 1.0, 0.3333, 0.3556], ["H", 0.3333, 1.0, 0.3343], ["H", 0.1667, 0.1667, 0.3343], ["H", 0.3333, 0.5, 0.3343], ["H", 0.5, 0.8333, 0.3343], ["H", 0.6667, 0.6667, 0.3343], ["H", 0.6667, 0.1667, 0.3343], ["H", 0.8333, 0.5, 0.3343], ["H", 0.0, 0.8333, 0.3343], ["H", 1.0, 0.3333, 0.3343], ["Ga", 0.0057, 0.5064, 0.9987], ["Ga", 0.1639, 0.8341, 0.999], ["Ga", 0.9959, 0.0001, 0.0018], ["Ga", 0.1663, 0.334, 0.9987], ["Ga", 0.331, 0.6676, 0.001], ["Ga", 0.3343, 0.1714, 0.9987], ["Ga", 0.5005, 0.5062, 0.9995], ["Ga", 0.6649, 0.8368, 0.9986], ["Ga", 0.4972, 0.0008, 0.0083], ["Ga", 0.6695, 0.3346, 0.9997], ["Ga", 0.8321, 0.6646, 0.9982], ["Ga", 0.8331, 0.1697, 0.9981], ["N", 0.1674, 0.6722, 0.014], ["N", 0.3308, 0.0028, 0.0136], ["N", 0.1671, 0.168, 0.0132], ["N", 0.3317, 0.5002, 0.0136], ["N", 0.4996, 0.8344, 0.0141], ["N", 0.5023, 0.3372, 0.0125], ["N", 0.6672, 0.6716, 0.0128], ["N", 0.8298, 0.0036, 0.0134], ["N", 0.6672, 0.1673, 0.0137], ["N", 0.8353, 0.5004, 0.013], ["N", 0.9982, 0.8327, 0.0133], ["N", 0.9994, 0.335, 0.0124], ["Ga", 0.1661, 0.6672, 0.0541], ["Ga", 0.3302, 0.0002, 0.0548], ["Ga", 0.1669, 0.1676, 0.0538], ["Ga", 0.3329, 0.4991, 0.0539], ["Ga", 0.5004, 0.8313, 0.055], ["Ga", 0.5004, 0.3342, 0.0534], ["Ga", 0.6672, 0.6673, 0.0534], ["Ga", 0.8324, 0.0006, 0.0538], ["Ga", 0.6695, 0.1691, 0.0549], ["Ga", 0.8344, 0.5009, 0.0535], ["Ga", 0.9992, 0.8324, 0.0538], ["Ga", 0.0003, 0.3339, 0.0532], ["N", 0.0, 0.5, 0.0676], ["N", 0.1667, 0.8333, 0.0676], ["N", 0.0, 0.0, 0.0676], ["N", 0.1667, 0.3333, 0.0676], ["N", 0.3333, 0.6667, 0.0676], ["N", 0.3333, 0.1667, 0.0676], ["N", 0.5, 0.5, 0.0676], ["N", 0.6667, 0.8333, 0.0676], ["N", 0.5, 0.0, 0.0676], ["N", 0.6667, 0.3333, 0.0676], ["N", 0.8333, 0.6667, 0.0676], ["N", 0.8333, 0.1667, 0.0676], ["Ga", 0.0, 0.5, 0.1085], ["Ga", 0.1667, 0.8333, 0.1085], ["Ga", 0.0, 0.0, 0.1085], ["Ga", 0.1667, 0.3333, 0.1085], ["Ga", 0.3333, 0.6667, 0.1085], ["Ga", 0.3333, 0.1667, 0.1085], ["Ga", 0.5, 0.5, 0.1085], ["Ga", 0.6667, 0.8333, 0.1085], ["Ga", 0.5, 0.0, 0.1085], ["Ga", 0.6667, 0.3333, 0.1085], ["Ga", 0.8333, 0.6667, 0.1085], ["Ga", 0.8333, 0.1667, 0.1085], ["N", 0.1667, 0.6667, 0.1219], ["N", 0.3333, 1.0, 0.1219], ["N", 0.1667, 0.1667, 0.1219], ["N", 0.3333, 0.5, 0.1219], ["N", 0.5, 0.8333, 0.1219], ["N", 0.5, 0.3333, 0.1219], ["N", 0.6667, 0.6667, 0.1219], ["N", 0.8333, 1.0, 0.1219], ["N", 0.6667, 0.1667, 0.1219], ["N", 0.8333, 0.5, 0.1219], ["N", 0.0, 0.8333, 0.1219], ["N", 1.0, 0.3333, 0.1219], ["Ga", 0.1667, 0.6667, 0.1627], ["Ga", 0.3333, 1.0, 0.1627], ["Ga", 0.1667, 0.1667, 0.1627], ["Ga", 0.3333, 0.5, 0.1627], ["Ga", 0.5, 0.8333, 0.1627], ["Ga", 0.5, 0.3333, 0.1627], ["Ga", 0.6667, 0.6667, 0.1627], ["Ga", 0.8333, 1.0, 0.1627], ["Ga", 0.6667, 0.1667, 0.1627], ["Ga", 0.8333, 0.5, 0.1627], ["Ga", 0.0, 0.8333, 0.1627], ["Ga", 1.0, 0.3333, 0.1627], ["N", 0.0, 0.5, 0.1761], ["N", 0.1667, 0.8333, 0.1761], ["N", 0.0, 0.0, 0.1761], ["N", 0.1667, 0.3333, 0.1761], ["N", 0.3333, 0.6667, 0.1761], ["N", 0.3333, 0.1667, 0.1761], ["N", 0.5, 0.5, 0.1761], ["N", 0.6667, 0.8333, 0.1761], ["N", 0.5, 0.0, 0.1761], ["N", 0.6667, 0.3333, 0.1761], ["N", 0.8333, 0.6667, 0.1761], ["N", 0.8333, 0.1667, 0.1761], ["Ga", 0.0, 0.5, 0.217], ["Ga", 0.1667, 0.8333, 0.217], ["Ga", 0.0, 0.0, 0.217], ["Ga", 0.1667, 0.3333, 0.217], ["Ga", 0.3333, 0.6667, 0.217], ["Ga", 0.3333, 0.1667, 0.217], ["Ga", 0.5, 0.5, 0.217], ["Ga", 0.6667, 0.8333, 0.217], ["Ga", 0.5, 0.0, 0.217], ["Ga", 0.6667, 0.3333, 0.217], ["Ga", 0.8333, 0.6667, 0.217], ["Ga", 0.8333, 0.1667, 0.217], ["N", 0.1667, 0.6667, 0.2303], ["N", 0.3333, 1.0, 0.2303], ["N", 0.1667, 0.1667, 0.2303], ["N", 0.3333, 0.5, 0.2303], ["N", 0.5, 0.8333, 0.2303], ["N", 0.5, 0.3333, 0.2303], ["N", 0.6667, 0.6667, 0.2303], ["N", 0.8333, 1.0, 0.2303], ["N", 0.6667, 0.1667, 0.2303], ["N", 0.8333, 0.5, 0.2303], ["N", 0.0, 0.8333, 0.2303], ["N", 1.0, 0.3333, 0.2303], ["H", 0.3333, 1.0, 0.2516], ["H", 0.1667, 0.1667, 0.2516], ["H", 0.3333, 0.5, 0.2516], ["H", 0.5, 0.8333, 0.2516], ["H", 0.6667, 0.6667, 0.2516], ["H", 0.6667, 0.1667, 0.2516], ["H", 0.8333, 0.5, 0.2516], ["H", 0.0, 0.8333, 0.2516], ["H", 1.0, 0.3333, 0.2516], ["O", 0.8513, 0.3322, 0.732], ["O", 0.3595, 0.1535, 0.848], ["Y", 0.0778, 0.3814, 0.6411], ["O", 0.255, 0.3054, 0.8069], ["Y", 0.4953, 0.6318, 0.8776], ["O", 0.7799, 0.8687, 0.6777], ["O", 0.0142, 0.3957, 0.8405], ["Y", 0.7941, 0.2375, 0.7767], ["O", 0.7107, 0.0101, 0.7292], ["O", 0.0494, 0.0184, 0.8495], ["Y", 0.8416, 0.939, 0.8737], ["O", 0.7639, 0.8096, 0.7582], ["O", 0.7598, 0.727, 0.892], ["O", 0.6845, 0.037, 0.7951], ["Y", 0.6004, 0.8637, 0.7655], ["O", 0.5104, 0.5035, 0.8438], ["O", 0.1175, 0.5847, 0.7242], ["Zn", 0.324, 0.7474, 0.825], ["O", 0.03, 0.5311, 0.961], ["Y", 0.895, 0.5486, 0.7254], ["Y", 0.2385, 0.0618, 0.7168], ["O", 0.9512, 0.3045, 0.9043], ["O", 0.3375, 0.6746, 0.9636], ["Zn", 0.0559, 0.8473, 0.7625], ["Y", 0.3156, 0.7767, 0.7085], ["O", 0.194, 0.6057, 0.797], ["Y", 0.5298, 0.3114, 0.7729], ["O", 0.8202, 0.6564, 0.9605], ["O", 0.5832, 0.1676, 0.7599], ["Y", 0.4178, 0.6355, 0.6536], ["O", 0.0554, 0.0112, 0.9129], ["O", 0.6712, 0.3134, 0.9617], ["O", 0.9392, 0.3411, 0.6762], ["O", 0.6761, 0.4949, 0.7404], ["Y", 0.6717, 0.9793, 0.6543], ["O", 0.4902, 0.5046, 0.961], ["O", 0.1767, 0.8537, 0.9606], ["Y", 0.0344, 0.6955, 0.6483], ["O", 0.6272, 0.1341, 0.8878], ["O", 0.467, 0.827, 0.674], ["Y", 0.7455, 0.6265, 0.7782], ["O", 0.3645, 0.2639, 0.7414], ["O", 0.4204, 0.286, 0.9003], ["O", 0.4976, 0.7679, 0.8055], ["Y", 0.6308, 0.0042, 0.9318], ["O", 0.9529, 0.654, 0.7687], ["Y", 0.1406, 0.4749, 0.8795], ["O", 0.1834, 0.8664, 0.6223], ["O", 0.6008, 0.8517, 0.8647], ["Y", 0.3823, 0.5424, 0.8095], ["O", 0.8364, 0.1854, 0.6275], ["Y", 0.2178, 0.1394, 0.884], ["Zn", 0.4673, 0.9365, 0.8761], ["Y", 0.8731, 0.608, 0.8791], ["O", 0.8242, 0.1778, 0.959], ["O", 0.0406, 0.5978, 0.9017], ["O", 0.183, 0.2831, 0.6222], ["Y", 0.8631, 0.4048, 0.934], ["O", 0.3226, 0.6039, 0.8506], ["O", 0.1657, 0.332, 0.9602], ["Y", 0.579, 0.2897, 0.8722], ["O", 0.4184, 0.8832, 0.9148], ["O", 0.3358, 0.897, 0.8452], ["O", 0.617, 0.1491, 0.6716], ["Y", 0.1751, 0.9433, 0.8278], ["O", 0.1886, 0.3016, 0.8672], ["O", 0.5174, 0.9862, 0.6238], ["O", 0.9873, 0.2303, 0.7848], ["O", 0.3898, 0.9886, 0.719], ["Y", 0.2171, 0.7158, 0.9342], ["O", 0.2313, 0.4368, 0.6741], ["Y", 0.3512, 0.3192, 0.6533], ["O", 0.5165, 0.5179, 0.7778], ["Zn", 0.161, 0.0118, 0.9478], ["O", 0.6295, 0.7948, 0.6276], ["O", 0.3383, 0.1684, 0.9603], ["O", 0.8568, 0.6942, 0.6245], ["Zn", 0.8256, 0.2514, 0.8695], ["O", 0.7921, 0.4185, 0.8541], ["Y", 0.3662, 0.0016, 0.6526], ["O", 0.0287, 0.8683, 0.7236], ["Y", 0.7134, 0.6647, 0.6593], ["O", 0.8001, 0.9954, 0.9136], ["Y", 0.5247, 0.3548, 0.9396], ["O", 0.9844, 0.9983, 0.9636], ["O", 0.9632, 0.4911, 0.6246], ["Y", 0.9641, 0.5325, 0.8156], ["O", 0.8303, 0.0993, 0.8487], ["Y", 0.0368, 0.2173, 0.8294], ["O", 0.6626, 0.8577, 0.9604], ["O", 0.0563, 0.1468, 0.723], ["Y", 0.9937, 0.1738, 0.935], ["Y", 0.8673, 0.9391, 0.7197], ["O", 0.2587, 0.594, 0.6227], ["O", 0.9965, 0.7169, 0.8373], ["Y", 0.1588, 0.216, 0.7664], ["Y", 0.7787, 0.3431, 0.655], ["O", 0.5132, 0.5356, 0.6829], ["Zn", 0.6403, 0.9477, 0.8294], ["O", 0.7516, 0.4099, 0.793], ["O", 0.8356, 0.5552, 0.6763], ["Zn", 0.353, 0.3203, 0.8413], ["O", 0.7127, 0.4364, 0.9075], ["O", 0.3212, 0.5613, 0.9084], ["O", 0.4221, 0.6999, 0.7395], ["O", 0.5086, 0.5056, 0.6269], ["Y", 0.456, 0.5027, 0.7309], ["Y", 0.8145, 0.8163, 0.938], ["Zn", 0.3276, 0.5086, 0.9465], ["O", 0.1971, 0.8139, 0.6765], ["O", 0.3083, 0.1406, 0.677], ["O", 0.1598, 0.0084, 0.7836], ["Y", 0.6212, 0.1333, 0.7181], ["Y", 0.0605, 0.3557, 0.7138], ["O", 0.3965, 0.1855, 0.6238], ["Zn", 0.226, 0.5884, 0.7586], ["O", 0.234, 0.4216, 0.7456]]}, "definitions": "The barrier for holes is the channel's valence edge less the insulator's, and that for electrons is the insulator's conduction edge less the channel's. By our own rule, the glass's valence edge passes over one filled level for every 20 anions, which in oxides usually puts it 0.2 to 0.7 eV under the highest, and with nitrogen can put it further. Its conduction edge passes over up to as many empty levels that are spread over fewer than ten atoms.", "run_times": ["r²SCAN and HSE06 on the channel's crystal (4 atoms): 11 s on 16 vCPUs (Intel Xeon).", "melt, quench and vibrations of the glass with PET-MAD, 6 runs (108 atoms): 1,676 to 2,705 s each on 4 vCPUs (AMD EPYC).", "r²SCAN relaxation of the glass in the DFT code, 6 runs (108 atoms): 111 to 340 s each on 16 vCPUs (Intel Xeon).", "levels of the glass in the DFT code, once with HSE06 and twice with dielectric-dependent PBE0, 6 runs (108 atoms): 413 to 805 s each on 16 vCPUs (Intel Xeon).", "melt and quench of the insulator on the channel with PET-MAD, 10 runs (285 atoms): 758 to 1,518 s each on 16 vCPUs (AMD EPYC, Intel Xeon).", "r²SCAN relaxation of the stack in the DFT code, 10 runs (375 atoms): 410 to 1,072 s each on 16 vCPUs (Intel Xeon)."]}